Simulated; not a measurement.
{"formula": "FrPaF6", "space_group": "R-3", "property": "refractive index and optical absorption", "method": {"name": "r²SCAN by independent particles, moved to HSE06's gap, without excitons, local fields, phonons or spin–orbit coupling", "program": "dft", "known_error": "In our tests on 54 crystals with direct gaps over 1.2 eV, it missed the refractive index measured below the gap by 3% on average, while Abbe numbers were about a quarter too high, and absorption near the edge was often only half the measured."}, "notes": ["If p, d or f levels of Pa form a band edge, spin–orbit coupling mixes them, which can brighten a weak or forbidden transition, though not one that parity forbids, and can shrink the spread between polarisations. r²SCAN misplaces the f levels of Pa, so the transitions from or to them are unreliable.", "The onsets share the error of HSE06's gap. In our three tests on gaps that end in an empty f level, HSE06 without spin–orbit coupling lay 0 to 1.1 eV above the measured optical gap.", "Coordinates of k are in the reciprocal axes of the conventional cell.", "The remaining notes are on the crystal's structure and ground state.", "Rough estimates, from structures that learned potentials relaxed, put some other structures of this formula higher, and DFT didn't calculate them.", "Nearly all the compounds of Fr from which the hull is built are copies of like elements' compounds, so a missing competing phase is likelier than usual.", "Few compounds of Pa have been made, so a missing competing phase is likelier than usual.", "Where empty 5f levels set the gap, that in r²SCAN can be far narrower than a hybrid functional's, and we haven't tested it against measurement.", "With spin–orbit coupling a gap in r²SCAN is usually too narrow, so it needn't be nearer the real one than the gap without."], "caution": "Some of these results are doubtful; see the notes after them.", "values": {"refractive_index_at_long_wavelengths": 1.52, "electronic_permittivity": 2.31, "refractive_index_at_589_nm": 1.53, "refractive_index_at_589_nm_by_polarisation": {"across c": 1.52, "along c": 1.54}, "birefringence_at_long_wavelengths": 0.02, "birefringence_at_589_nm": 0.02, "abbe_number": 72, "onset_of_direct_absorption_at_1_per_μm_eV": 6.93, "onset_above_band_gap_eV": 0.3, "onset_of_direct_absorption_at_10_per_μm_eV": 7.82, "direct_absorption_at_589_nm_per_μm": 0, "efficiency_of_an_ideal_solar_cell_0.5_μm_thick_by_direct_absorption_percent": 0.0}, "structure": {"cell": {"a": 8.142, "c": 8.496}, "sites": [["Fr", "3a", 0, 0, 0], ["Pa", "3b", 0, 0, 0.5], ["F", "18f", 0.0427, 0.2244, 0.6491]], "relaxed_in": "r²SCAN", "starting_structure": "a guess, made by putting other elements into another crystal's structure, with its cell estimated from like compounds, by learned potentials and a fit to DFT's volumes"}, "ground_state": {"method": "r²SCAN", "program": "dft", "energy_above_hull_meV_per_atom": 0, "magnetic_order": "none"}, "notes_on_the_results": {"notes": ["Every transition is moved up by 1.82 eV, which makes the least direct gap 6.65 eV, as in HSE06. That is also its band gap, to within 0.02 eV.", "The transition across r²SCAN's least direct gap, at the zone-boundary point k = (0.5, 0.5, 0), is forbidden or nearly so: its Kane energy 2|p|²/m is under 0.01 eV. No transition at that point up to 3.0 eV higher has a mean Kane energy of 1 eV.", "Some polarisation reaches 1 per μm at 6.92 eV, but from 6.98 to 7.30 eV none does, and only at 7.34 eV do they all. By axis, it is first reached at 6.92 eV across c and 7.34 eV along c. In between, the strongest absorption falls back to 0.00 per μm, at 7.18 eV.", "Up to 14 eV, the mean ε₂, smoothed by 0.1 eV, has 6 peaks, of which the lowest in energy and the most prominent are 2.7 at 8.0 eV, 2.5 at 9.9 eV, 1.8 at 11.8 eV and 3.3 at 12.8 eV.", "Spin–orbit coupling, which is left out, narrows the least direct gap by 0.51 eV, and may move the onsets by as much.", "A weaker band lies below the main absorption, and the onset at 1 per μm may be either's."]}, "run_times": {"this_property": ["HSE06 single point with band energies (8 atoms, 54 k-points, bands at 2 k-points): 69 s on 16 vCPUs (Intel Xeon).", "r²SCAN single point with independent-particle optics, 2 runs (8 atoms, 5×5×5 k-mesh): 11 s (1 k-point for the optics, 31 empty bands) and 1.7 min (44 empty bands, k·p interpolation between the k-points) on 4 vCPUs (Intel Xeon).", "Together these used 26 vCPU-minutes."]}}